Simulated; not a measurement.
{"title": "A matched pair for the selective deposition of HfO₂: Hf(NMe₂)₄, with SiMe₃(NMe₂) as the inhibitor, on CoSi₂(111) and on HfO₂", "precursor": "Hf(NMe₂)₄ [tetrakis(dimethylamido)hafnium]", "inhibitor": "SiMe₃(NMe₂) [(dimethylamino)trimethylsilane]", "co-reactant": "H₂O [water]", "series": ["Selective deposition: Hf(NMe₂)₄ [tetrakis(dimethylamido)hafnium], after SiMe₃(NMe₂) [(dimethylamino)trimethylsilane], on two surfaces. The first is each member in turn, and the second is amorphous HfO₂ with 6.7 OH per nm²"], "method": "Plane-wave PAW DFT, on periodic slabs. Learned potentials quenched any glass and proposed the poses and paths, and r²SCAN+rVV10 refined the lowest, so it gives the structures, bond lengths and charges. The other functionals' energies are single points on those structures, with hybrids only where the slab has a gap. A lower pose or path may exist, and only a few sorts of first reaction were searched. On a layer those were up to three sorts at what is left of the surface, and one attack on the inhibitor.", "known_errors": "Such calculations failed our test of whether they predict a measured selectivity. A kinetic rule, which we fixed beforehand, turned their energies into a call of growth on one surface, on the other, or with no selectivity. It was right for 22 of 50 published cases (44%), where always saying “no selectivity” is right for 25. Of the 25 selective cases it got 6 and had 3 backwards, and it called 9 of the other 25 selective. Where all the functionals agreed it was right for 19 of 38. On 24 further cases it got 11, as does that same guess. This tests the slabs, the energies and that rule together, and says nothing of any one energy's accuracy. The simpler comparisons of rates that are given here weren't tested themselves, and neither they nor the methods' agreement should be read as a forecast of whether or where a film grows. Each surface is one small, ideal patch, which is taken to stay as it is. A rate is that of the most reactive site that was found, however scarce, so a face with few such sites can seem as reactive as one with many. Steps, grain boundaries, dirt, later reactions, the precursor's decomposition in the gas and the growth of nuclei are left out, so a ratio of first steps' rates isn't a film's selectivity. This method's transition states missed our check against measurements: r²SCAN+rVV10 put 18 of 19, mostly of small molecules on silicon and metals, lower against the gas than experiments do, and was off by 0.38 eV on average (76% of their mean size, or 3.7 decades in a rate at 250 °C), and rev-vdW-DF2 by 0.30 eV (59%). A second check judged r²SCAN+rVV10's mean errors by pass marks that we fixed beforehand. Its measurements are mostly of small molecules, and its desorptions mostly of weakly bound ones, near 200 K. The 55 free-energy barriers to desorption from metals were 22% off, mostly too high, which passes, but is no better than guessing one value for all (rev-vdW-DF2 was 30% off, mostly too low, and misses). Without Au and Ag r²SCAN+rVV10's error is 32%, which would miss. The 31 on bare oxides and graphite were 18% off, which passes (rev-vdW-DF2 was 29% off, and misses). The 20 prefactors of desorption were 1.5 decades off, mostly too high, which only just passes, but is no better than guessing one value for all. The 16 free-energy barriers to a first reaction on metals were 26% off, mostly too low, which misses (rev-vdW-DF2 was 26% off, mostly too low, and misses). The 14 free-energy barriers to a layer's decomposition on metals were 51% off, mostly too high, which misses, and is no better than guessing one value for all (rev-vdW-DF2 was 50% off, and misses). The worst was four times too high, in a perfect layer that left its fragments no free site, and 3 more layers gave no value. The 10 chances that a precursor reacts at a collision were 4.2 decades off, too high in 8, which misses, and is no better than guessing one value for all (rev-vdW-DF2 was 4.0 decades off, too high in 8, and misses). About half of those references are our estimates from the dose that saturates a face, whereas the calculation is for its best site. The 12 chances that H₂ or CH₄ reacts at a collision with a metal were 1.6 decades off, too high in 12, which passes (rev-vdW-DF2 was 1.0 decades off, too high in 10, and passes). The 43 full layers' densities were 27% off, which misses. On metals the outcome was right for 42 of 43 molecules that react on heating, and 18 of 27 that leave whole, which misses. Another 5 of its slowest cases hadn't ended. No rate was checked for a precursor of Mo, Ru or Hf, on a native oxide, or for any precursor on a layer.", "definitions": "Energies are electronic ones, in eV, with no zero-point term. A binding energy, a top and a reaction energy count from the surface and the molecule apart, and are negative where they lie lower. A reaction's top is its highest saddle, or what stands in for one, and its products may lie higher still. Its barrier is that top above the whole molecule's bound state, as it's given. No barrier was searched between that state and the gas or a path's start, so the desorption barrier is taken as the binding's size. A reaction's values are those of the site where its path was followed, and its product may lie lower at another. A table of the fastest reaction's rates takes each method's own fastest at each temperature. But on a layer each reaction's way in from the gas was followed too, and gives the top where it's the harder step. A layer's loss counts from the intact layer, with any co-reactant apart. It's that of one of the better-held molecules, so a weaker one may go sooner, and the last ones later. A method that has no value for it is given r²SCAN+rVV10's in the fates. Those and the uptakes are a freshly dosed layer's, before any co-reactant. A star marks what is bound to the surface, and ·H a molecule or ligand that has taken up a hydrogen.", "rates": {"about": "Rates are by transition-state theory, from each named method's energies on r²SCAN+rVV10's structures, with a value for each temperature. The spread is the range of the methods' logarithms. rev-vdW-DF2 and optB88-vdW are close kin, so their agreement shows little. Gases are ideal, with their translation, rigid rotation, symmetry number and spin. Calculated vibrations are r²SCAN+rVV10's harmonic ones, of the whole molecule and of the surface's light atoms that it engages. A small imaginary one counts as real, and any under 50 cm⁻¹ is raised to that. Estimated vibrations come from a rule of ours, which turns a gas's rigid motions into soft vibrations and is fitted to calculated ones, so their prefactors are only typical ones. On 919 calculated states, most of them outside that fit, it misses the free energy's thermal part by 12% on average (about 13-fold in a rate at 280 °C), and by far more with bulky ligands, so it's shifted to match a like calculated state where there is one. For a bulky precursor that is bonded or reacting on an insulator's layer, that shift instead comes from fits of ours to how tightly its structure is held, made on about 4,000 calculated states. With each face left out in turn, they miss those states' thermal part by 5% on average (about threefold in a rate at 250 °C). They're less sure in the most crowded states, and at a top that is no saddle. On a conductor's layer the same fits are used, and are less sure, since they were made on insulators. They're corrected there by half of their mean miss on the clean face, for that precursor or else for others. Every site is taken to cover 0.2 nm², to match the calculated one, to ignore its neighbours and to trap each molecule that strikes it while it's empty. Desorption follows from that by detailed balance. “At once” marks a constant over kT/h, about 10¹³ s⁻¹, where this theory fails and no spread is given. A reaction's rate is how fast an unreacted site is converted for good, if that were its only reaction. A product can fall back until its by-product leaves, or until a further step uses it up, which is assumed to take a second. Only the time that a site spends unreacted is counted, so a rate can exceed that step's. A layer's group that leaves as a molecule counts as lost only once it's in the gas. An H atom that splits off an arriving molecule on a metal is assumed not to return. The rate includes the wait for a molecule, so it can't exceed the collisions, and methods that all reach that limit may still differ on the barrier. Tunnelling, other conformers and a weakly bound molecule's free gliding are left out, so the spread isn't the whole error. These are single steps on an ideal face, and not rates of growth.", "celsius": [150, 250, 350], "pressures_Pa": {"precursor": 10, "inhibitor": 100, "co-reactant": 100}}, "surfaces": {"CoSi₂(111)": {"is": "bare CoSi₂(111), ending in a Si–Co–Si trilayer", "work_function_eV": {"r²SCAN+rVV10": 5.33}}, "HfO₂": {"is": "amorphous HfO₂ with 6.7 OH per nm²", "note": "This is one patch of 1.2 nm² of one glass, whose sites differ from each other and from other patches'.", "slab's_band_edges_from_the_vacuum_eV": {"r²SCAN+rVV10": {"highest_filled": -5.69, "lowest_empty": -1.4}, "HSE06-D3(BJ)": {"highest_filled": -6.39, "lowest_empty": -1.07}}}}, "precursor_on_the_clean_surfaces": {"CoSi₂(111)": {"cell": "1.10 nm², 81 atoms before the gas, 3×3 k-points and 510 eV", "whole_molecule": {"held_by": "3 bonds between its N and the face's Si and 4 bonds between its Hf and the face's Si", "shortest_distances_Å": {"its N to the face's Si": 1.87, "its Hf to the face's Si": 2.85}, "its_most_stretched_bond": "Hf–N, by 13%", "bader_charge_of_the_bound_molecule_e": -0.68, "binding_energy_eV": {"r²SCAN+rVV10": -3.89, "rev-vdW-DF2": -3.15, "optB88-vdW": -3.08, "spread": "0.81 eV (21%)"}, "vibrations": "calculated", "desorption": {"log10_rate_constant_per_second": {"r²SCAN+rVV10": [-19.0, -10.6, -4.9], "rev-vdW-DF2": [-10.3, -3.5, 1.0], "optB88-vdW": [-9.4, -2.8, 1.6], "spread": [9.6, 7.8, 6.5]}}}, "fastest_reaction_by_r²SCAN+rVV10_at_250_C": {"equation": "Hf(NMe₂)₄ → C₈H₂₃HfN₄* + H*, by C–H scission", "doubts": ["Some of these results are doubtful; see the notes after them."], "sort": "scission of one of its C–H bonds", "lengths_at_its_top_Å": {"C–H, parting": 1.53}, "bader_charge_of_the_gas's_atoms_at_its_end_e": -1.36, "reaction_energy_eV": {"r²SCAN+rVV10": -2.96, "rev-vdW-DF2": -2.23, "optB88-vdW": -2.18, "spread": "0.78 eV (26%)"}, "vibrations": "calculated", "notes_on_the_results": {"doubts": ["By r²SCAN+rVV10 at 250 °C its H could return within a second, so its rate holds only if that H is carried off."]}}, "other_reactions": [{"equation": "Hf(NMe₂)₄ → Hf(NMe₂)₃* + NMe₂*", "doubts": ["Some of these results are doubtful; see the notes after them."], "r²SCAN+rVV10": {"reaction_energy_eV": -3.67}, "notes_on_the_results": {"doubts": ["At 250 °C its product mostly falls back.", "On its path the molecule comes near its periodic image, so the values include that contact."]}}]}, "HfO₂": {"cell": "1.19 nm², 105 atoms before the gas, 1×1 k-points and 540 eV", "doubts": ["Some of these results are doubtful; see the notes after them."], "whole_molecule": {"held_by": "1 bond between its Hf and the face's O, 1 bond between its N and the face's Hf and 1 hydrogen bond between its N and the face's H", "shortest_distances_Å": {"its Hf to the face's O": 2.13, "its N to the face's Hf": 2.33, "its N to the face's H": 1.88}, "its_most_stretched_bond": "Hf–N, by 11%", "bader_charge_of_the_bound_molecule_e": 0.07, "binding_energy_eV": {"r²SCAN+rVV10": -2.19, "rev-vdW-DF2": -1.83, "optB88-vdW": -2.14, "HSE06-D3(BJ)": -2.18, "ωB97M-V": -2.24, "spread": "0.41 eV (19%)"}, "vibrations": "calculated", "desorption": {"log10_rate_constant_per_second": {"r²SCAN+rVV10": [-2.5, 2.2, 5.5], "rev-vdW-DF2": [1.7, 5.7, 8.3], "optB88-vdW": [-1.9, 2.7, 5.9], "HSE06-D3(BJ)": [-2.4, 2.3, 5.5], "ωB97M-V": [-3.2, 1.7, 5.0], "spread": [4.9, 4.0, 3.3]}}}, "fastest_reaction_by_r²SCAN+rVV10_at_250_C": {"equation": "O–H* + Hf(NMe₂)₄ → O–Hf(NMe₂)₃* + HNMe₂", "doubts": ["Some of these results are doubtful; see the notes after them."], "sort": "exchange of its NMe₂ with the face's O–H", "lengths_at_its_top_Å": {"O–H, parting": 1.1, "H–N, forming": 1.5, "Hf–O, forming": 2.56}, "desorption_barrier_of_the_by_product_eV": {"r²SCAN+rVV10": 1.08, "rev-vdW-DF2": 0.94, "optB88-vdW": 1.08, "HSE06-D3(BJ)": 0.92, "ωB97M-V": 1.17, "spread": "0.25 eV (23%)"}, "vibrations": "calculated and estimated", "notes_on_the_results": {"doubts": ["Another proposed path, which might be lower, came to nothing in DFT."]}}, "other_reactions": [{"equation": "Hf(NMe₂)₄ → HfC₈H₂₄N₄(H)*, with what it took from the face in brackets", "no_result": "DFT followed it, but its top, its product or its rate was unsound, so its values are left out. As calculated it wasn't clearly faster than those that are given, though it might be."}, {"equation": "Hf(NMe₂)₄ → Hf(NMe₂)₃* + NMe₂*", "no_result": "DFT followed it, but its top, its product or its rate was unsound, so its values are left out. As calculated it wasn't clearly faster than those that are given, though it might be."}], "notes_on_the_results": {"doubts": ["The face has rearranged under the bound molecule, in that 1 of its Hf–O bonds parted. The binding includes that, and no barrier to it was searched for."]}}}, "inhibitor_on_the_clean_surfaces": {"CoSi₂(111)": {"cell": "1.10 nm², 81 atoms before the gas, 3×3 k-points and 510 eV", "whole_molecule": {"held_by": "1 bond between its N and the face's Si", "shortest_distances_Å": {"its N to the face's Si": 2.08}, "its_most_stretched_bond": "Si–N, by 7%", "bader_charge_of_the_bound_molecule_e": -0.04, "binding_energy_eV": {"r²SCAN+rVV10": -1.11, "rev-vdW-DF2": -0.92, "optB88-vdW": -0.97, "spread": "0.19 eV (17%)"}, "vibrations": "calculated", "desorption": {"log10_prefactor_per_second_at_250_C": 19.1, "log10_rate_constant_per_second": {"r²SCAN+rVV10": [7.3, 9.6, 11.1], "rev-vdW-DF2": [9.7, 11.5, 12.7], "optB88-vdW": [9.0, 10.9, 12.2], "spread": [2.4, 1.9, 1.6]}}}, "fastest_reaction_by_r²SCAN+rVV10_at_250_C": {"equation": "SiMe₃(NMe₂) → C₅H₁₄NSi* + H*, by C–H scission", "doubts": ["Some of these results are doubtful; see the notes after them."], "sort": "scission of one of its C–H bonds", "lengths_at_its_top_Å": {"C–H, parting": 1.72}, "bader_charge_of_the_gas's_atoms_at_its_end_e": -0.78, "vibrations": "calculated", "log10_prefactor_per_second_at_250_C": 14.9, "notes_on_the_results": {"doubts": ["By r²SCAN+rVV10 at 250 °C its H could return within a second, so its rate holds only if that H is carried off."]}}, "other_reactions": [{"equation": "SiMe₃(NMe₂) → SiMe₃* + NMe₂*", "notes_on_the_results": {"doubts": ["At 250 °C its product mostly falls back."]}}]}, "HfO₂": {"cell": "1.19 nm², 105 atoms before the gas, 1×1 k-points and 540 eV", "whole_molecule": {"held_by": "1 bond between its N and the face's Hf", "shortest_distances_Å": {"its N to the face's Hf": 2.73}, "its_most_stretched_bond": "Si–N, by 4%", "bader_charge_of_the_bound_molecule_e": 0.02, "binding_energy_eV": {"r²SCAN+rVV10": -1.17, "rev-vdW-DF2": -0.89, "optB88-vdW": -1.18, "HSE06-D3(BJ)": -1.27, "ωB97M-V": -1.31, "spread": "0.42 eV (36%)"}, "vibrations": "calculated", "desorption": {"log10_prefactor_per_second_at_250_C": 19.3, "log10_rate_constant_per_second": {"r²SCAN+rVV10": [6.9, 9.3, 10.9], "rev-vdW-DF2": [10.4, 12.1, "at once"], "optB88-vdW": [6.9, 9.3, 10.9], "HSE06-D3(BJ)": [5.8, 8.4, 10.1], "ωB97M-V": [5.3, 8.0, 9.8], "spread": [5.1, 4.1, null]}}}, "fastest_reaction_by_r²SCAN+rVV10_at_250_C": {"equation": "O–H* + SiMe₃(NMe₂) → O–SiMe₃* + HNMe₂", "sort": "exchange of its NMe₂ with the face's O–H", "lengths_at_its_top_Å": {"O–H, parting": 1.67, "H–N, forming": 1.04, "Si–O, forming": 1.85}, "reaction_energy_with_the_by_product_in_the_gas_eV": {"r²SCAN+rVV10": -0.96, "rev-vdW-DF2": -0.85, "optB88-vdW": -0.94, "HSE06-D3(BJ)": -1.02, "ωB97M-V": -0.95, "spread": "0.17 eV (18%)"}, "desorption_barrier_of_the_by_product_eV": {"r²SCAN+rVV10": 0.95, "rev-vdW-DF2": 0.84, "optB88-vdW": 1.01, "HSE06-D3(BJ)": 0.97, "ωB97M-V": 0.93, "spread": "0.17 eV (18%)"}, "vibrations": "calculated", "log10_prefactor_per_second_at_250_C": 11.8}, "other_reactions": [{"equation": "SiMe₃(NMe₂) → SiMe₃* + NMe₂*, with further changes of bonds", "doubts": ["Some of these results are doubtful; see the notes after them."], "notes_on_the_results": {"doubts": ["Bonds other than its own changed too, and the energies include that.", "Its reaction energy is that of a lower form of the product, to which no way was calculated."]}}]}}, "inhibitor_layers": {"CoSi₂(111)": {"form": "a layer of SiC₅H₁₄N and H from SiMe₃(NMe₂), held by C–Si bonds (SiMe₃(NMe₂) → SiC₅H₁₄N* + H*)", "molecules_in_the_cell": 3, "molecules_per_nm2": 2.7, "height_Å": 6.5, "bonds_to_the_face": {"C–Si": {"for_each_molecule": 1.0, "mean_Å": 1.98}}, "share_of_the_face_hidden_from_above": 0.93, "widest_opening_from_above_Å": 1.3, "widest_opening_with_one_missing_Å": 3.6, "energy_of_adding_the_first_eV": {"r²SCAN+rVV10": -1.15, "rev-vdW-DF2": -0.9, "optB88-vdW": -0.94, "spread": "0.25 eV (22%)"}, "loss_by_heat": {"equation": "C₅H₁₄NSi* → CH₃* + C₄H₁₁NSi*", "doubts": ["Only the scission of one of each molecule's Si–C bonds was searched. Its other bonds may part far sooner.", "Some of these results are doubtful; see the notes after them."], "reaction_energy_eV": {"r²SCAN+rVV10": 0.21, "rev-vdW-DF2": 0.39, "optB88-vdW": 0.48, "spread": "0.27 eV (129%)"}, "vibrations": "calculated and estimated", "log10_rate_of_crossing_its_top_per_molecule_per_second": {"r²SCAN+rVV10": [-16.5, -10.9, -7.1], "rev-vdW-DF2": [-16.2, -10.7, -6.9], "optB88-vdW": [-18.0, -12.1, -8.1], "spread": [1.8, 1.4, 1.2]}, "notes_on_the_results": {"doubts": ["In C₅H₁₄NSi* → CH₃* + C₄H₁₁NSi* nothing was followed to the gas. Its products lie where the path ended, which may be far above their lowest places. So the molecule may decompose nearly as fast as it crosses that top."]}}}, "HfO₂": {"height_Å": 3.5, "bonds_to_the_face": {"Si–O": {"for_each_molecule": 1.0, "mean_Å": 1.66}}, "share_of_the_face_hidden_from_above": 0.76, "widest_opening_from_above_Å": 3.5, "widest_opening_with_one_missing_Å": 5.1, "face's_protons_left_in_the_cell": {"O–H": 5}, "energy_of_adding_the_first_eV": {"r²SCAN+rVV10": -1.02, "rev-vdW-DF2": -0.89, "optB88-vdW": -1.01, "HSE06-D3(BJ)": -1.08}, "loss_by_heat": {"equation": "C₃H₉OSi* + H* → C₃H₁₀OSi", "note": "In r²SCAN+rVV10 its top is crossed far faster than this, and the rate is set by the escape of what leaves.", "reaction_energy_with_the_by_product_adsorbed_eV": {"r²SCAN+rVV10": 0.79, "rev-vdW-DF2": 0.72, "optB88-vdW": 0.72, "HSE06-D3(BJ)": 0.78, "ωB97M-V": 0.82, "spread": "0.10 eV (13%)"}, "reaction_energy_with_the_by_product_in_the_gas_eV": {"r²SCAN+rVV10": 2.28, "rev-vdW-DF2": 2.02, "optB88-vdW": 2.25, "HSE06-D3(BJ)": 2.31, "ωB97M-V": 2.36, "spread": "0.34 eV (15%)"}, "vibrations": "calculated", "log10_rate_per_molecule_per_second": {"r²SCAN+rVV10": [-7.8, -2.8, 0.5], "rev-vdW-DF2": [-4.7, -0.3, 2.6], "optB88-vdW": [-7.4, 0.8], "HSE06-D3(BJ)": [-8.2, -3.1, 0.3], "ωB97M-V": [-8.7, -3.6, -0.1]}}, "loss_by_H₂O": {"equation": "C₃H₉OSi* + H₂O → C₃H₁₀OSi + OH*", "reaction_energy_with_the_by_product_in_the_gas_eV": {"r²SCAN+rVV10": 0.47, "rev-vdW-DF2": 0.45, "optB88-vdW": 0.6, "HSE06-D3(BJ)": 0.62, "ωB97M-V": 0.55, "spread": "0.17 eV (36%)"}, "vibrations": "calculated", "log10_rate_per_molecule_per_second": {"r²SCAN+rVV10": [0.6, 1.0, 1.1], "rev-vdW-DF2": [0.1, 0.3, 0.5], "optB88-vdW": [0.1, 0.5, 0.7], "HSE06-D3(BJ)": [-0.7, -0.3, 0.0], "ωB97M-V": [-0.4, 0.3, 0.5], "spread": [1.3, 1.3, 1.1]}}}}, "precursor_on_a_full_layer": {"CoSi₂(111)": {"cell": "1.10 nm², with 147 atoms in the slab and its layer, 3×3 k-points and a cutoff of 510 eV", "not_searched": ["No attack on the inhibitor was searched, since none of the usual sorts suits it and this precursor."], "whole_molecule": {"held_by": "no bond or hydrogen bond, going by distances", "shortest_distances_Å": {"its Hf to an inhibitor's H": 3.04}, "height_of_its_Hf_above_the_undisturbed_layer's_highest_heavy_atom_Å": 2.7, "bader_charge_of_the_bound_molecule_e": 0.01, "binding_energy_eV": {"r²SCAN+rVV10": -0.75, "rev-vdW-DF2": -0.64, "optB88-vdW": -0.99, "spread": "0.35 eV (47%)"}, "vibrations": "estimated", "desorption": {"log10_prefactor_per_second_at_250_C": 19.1, "log10_rate_constant_per_second": {"r²SCAN+rVV10": [11.5, 13.0, "at once"], "rev-vdW-DF2": [12.8, "at once", "at once"], "optB88-vdW": [8.7, 10.7, 12.0], "spread": [4.1, null, null]}}}}, "HfO₂": {"note": "These take the layer as given, though r²SCAN+rVV10 doesn't show it to stay at 350 °C.", "cell": "1.19 nm², with 141 atoms in the slab and its layer, 1×1 k-points and a cutoff of 540 eV", "not_searched": ["The clean face's reaction Hf(NMe₂)₄ → Hf(NMe₂)₃* + NMe₂* wasn't searched here."], "whole_molecule": {"held_by": "no bond or hydrogen bond, going by distances", "shortest_distances_Å": {"its N to an inhibitor's H": 2.48}, "height_of_its_Hf_above_the_undisturbed_layer's_highest_heavy_atom_Å": 0.6, "bader_charge_of_the_bound_molecule_e": 0.01, "binding_energy_eV": {"r²SCAN+rVV10": -0.94, "rev-vdW-DF2": -0.76, "optB88-vdW": -1.22, "HSE06-D3(BJ)": -1.06, "ωB97M-V": -1.1, "spread": "0.46 eV (49%)"}, "vibrations": "estimated", "desorption": {"log10_prefactor_per_second_at_250_C": 19.1, "log10_rate_constant_per_second": {"r²SCAN+rVV10": [9.2, 11.1, 12.4], "rev-vdW-DF2": [11.4, 12.9, "at once"], "optB88-vdW": [5.9, 8.5, 10.1], "HSE06-D3(BJ)": [7.8, 10.0, 11.4], "ωB97M-V": [7.3, 9.6, 11.1], "spread": [5.5, 4.4, null]}}}, "fastest_reaction_by_r²SCAN+rVV10_at_250_C": {"equation": "Hf(NMe₂)₄ → HfC₈H₂₄N₄(H)*, with what it took from the face in brackets", "doubts": ["Some of these results are doubtful; see the notes after them."], "sort": "a reaction in which the face's O–H bond parts", "lengths_at_its_top_Å": {"O–H, parting": 1.2, "N–H, forming": 1.34}, "reaction_energy_eV": {"r²SCAN+rVV10": -0.79, "rev-vdW-DF2": -0.58, "optB88-vdW": -1.09, "HSE06-D3(BJ)": -0.82, "ωB97M-V": -0.91, "spread": "0.51 eV (65%)"}, "vibrations": "calculated and estimated", "log10_prefactor_per_second_at_250_C": 10.8, "notes_on_the_results": {"doubts": ["By r²SCAN+rVV10 at 250 °C its product mostly falls back, so its rate rests on the assumed further step, and would be higher if that is quicker.", "Its product has a HfC₈H₂₅N₄ with no bond to the face or the layer. Whether that would stay wasn't calculated."]}}, "other_reactions": [{"equation": "O–H* + Hf(NMe₂)₄ → O–Hf(NMe₂)₃* + HNMe₂", "doubts": ["Some of these results are doubtful; see the notes after them."], "notes_on_the_results": {"doubts": ["The search drew one of the face's own O atoms 2.1 Å up in the products, and the energies include that. No barrier to that was calculated.", "Other bonds changed too, or an inhibitor was pushed up, and the energies include that."]}}, {"equation": "O–[C₃H₉Si]* + Hf(NMe₂)₄ → O–Hf(NMe₂)₃* + [C₃H₉Si]NMe₂, where the inhibitor's group is in square brackets", "doubts": ["Some of these results are doubtful; see the notes after them."], "notes_on_the_results": {"doubts": ["Its saddle wasn't followed down to the reactants and the products.", "Other bonds changed too, or an inhibitor was pushed up, and the energies include that."]}}]}}, "precursor_on_a_layer_with_one_molecule_missing": {"CoSi₂(111)": {"cell": "1.10 nm², with 125 atoms in the slab and its layer, 3×3 k-points and a cutoff of 510 eV", "not_searched": ["No attack on the inhibitor was searched, since none of the usual sorts suits it and this precursor.", "The products of scission of its Hf–NMe₂ bond didn't keep their bonds as DFT relaxed them."], "whole_molecule": {"held_by": "no bond or hydrogen bond, going by distances", "shortest_distances_Å": {"its Hf to an inhibitor's H": 3.09}, "height_of_its_Hf_above_the_undisturbed_layer's_highest_heavy_atom_Å": 0.1, "bader_charge_of_the_bound_molecule_e": 0.0, "binding_energy_eV": {"r²SCAN+rVV10": -1.17, "rev-vdW-DF2": -1.09, "optB88-vdW": -1.53, "spread": "0.44 eV (38%)"}, "vibrations": "estimated", "desorption": {"log10_prefactor_per_second_at_250_C": 19.1, "log10_rate_constant_per_second": {"r²SCAN+rVV10": [6.5, 8.9, 10.5], "rev-vdW-DF2": [7.4, 9.7, 11.2], "optB88-vdW": [2.2, 5.5, 7.7], "spread": [5.2, 4.2, 3.5]}}}, "fastest_reaction_by_r²SCAN+rVV10_at_250_C": {"equation": "Hf(NMe₂)₄ → C₈H₂₃HfN₄* + H*, by C–H scission", "doubts": ["Some of these results are doubtful; see the notes after them."], "sort": "scission of one of its C–H bonds", "lengths_at_its_top_Å": {"C–H, parting": 1.59}, "reaction_energy_eV": {"r²SCAN+rVV10": -0.43, "rev-vdW-DF2": -0.16, "optB88-vdW": -0.52, "spread": "0.36 eV (84%)"}, "vibrations": "estimated", "log10_prefactor_per_second_at_250_C": 10.3, "notes_on_the_results": {"doubts": ["By r²SCAN+rVV10 at 250 °C its H could return within a second, so its rate holds only if that H is carried off."]}}}, "HfO₂": {"note": "These take the layer as given, though r²SCAN+rVV10 doesn't show it to stay at 350 °C.", "cell": "1.19 nm², with 129 atoms in the slab and its layer, 1×1 k-points and a cutoff of 540 eV", "not_searched": ["The clean face's reaction Hf(NMe₂)₄ → Hf(NMe₂)₃* + NMe₂* wasn't searched here."], "whole_molecule": {"held_by": "no bond or hydrogen bond, going by distances", "shortest_distances_Å": {"its H to the face's Hf": 2.69}, "height_of_its_Hf_above_the_undisturbed_layer's_highest_heavy_atom_Å": 0.2, "bader_charge_of_the_bound_molecule_e": 0.01, "binding_energy_eV": {"r²SCAN+rVV10": -1.04, "rev-vdW-DF2": -0.9, "optB88-vdW": -1.33, "HSE06-D3(BJ)": -1.25, "ωB97M-V": -1.15, "spread": "0.43 eV (41%)"}, "vibrations": "estimated", "desorption": {"log10_prefactor_per_second_at_250_C": 19.1, "log10_rate_constant_per_second": {"r²SCAN+rVV10": [8.1, 10.2, 11.6], "rev-vdW-DF2": [9.7, 11.5, 12.7], "optB88-vdW": [4.6, 7.4, 9.3], "HSE06-D3(BJ)": [5.6, 8.2, 9.9], "ωB97M-V": [6.8, 9.1, 10.7], "spread": [5.1, 4.1, 3.4]}}}, "other_reactions": [{"doubts": ["Its top is a structure with a sum of its reacting bonds' lengths held where, in DFT's own scan along that, the force on its spring changed sign.", "Some of these results are doubtful; see the notes after them."], "notes_on_the_results": {"doubts": ["Its top is a constrained structure, and no saddle.", "Other bonds changed too, or an inhibitor was pushed up, and the energies include that."]}}]}}, "run_times": {"about": "Measured hours of all the calculations that this pair draws on, most of which other records share. A card is a GPU.", "programs": ["dft", "dft", "PET-MAD-S 1.6.0", "simple-dftd3 1.7"], "r²SCAN+rVV10": {"core_hours": 1435.56}, "rev-vdW-DF2": {"core_hours": 114.86}, "optB88-vdW": {"core_hours": 103.75}, "HSE06-D3(BJ)": {"core_hours": 12.44, "card_hours": 0.41}, "ωB97M-V": {"core_hours": 35.39, "card_hours": 0.89}, "searches, and other runs": {"core_hours": 669.23, "card_hours": 0.32}}}